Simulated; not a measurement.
{"material": "perovskite BaTiO₃ with 2 Na for Ba and 2 Ta for Ti in 8 formula units, with its cations in a quasi-random order, stress-free", "wanted": "its permittivity, soft modes and gap, as a capacitor's dielectric", "series": ["perovskite ATiO₃ with 2 Na for A and 2 Ta for Ti in 8 formula units, with its cations in a quasi-random order, stress-free: A changes", "perovskite BaTiO₃ with 2 M for Ba and 2 Ta for Ti in 8 formula units, with its cations in a quasi-random order, stress-free: M changes", "perovskite BaTiO₃ with n times 1 Na for Ba and 1 Ta for Ti, with its cations in a quasi-random order, stress-free: the share changes", "perovskite BaTiO₃ with 2 Na for Ba and 2 M for Ti in 8 formula units, with its cations in a quasi-random order, stress-free: M changes", "perovskite BaTiO₃ with 2 Na for Ba in 8 formula units, made neutral, with its cations in a quasi-random order, stress-free: what makes it neutral changes"], "method": "Plane-wave PAW DFT in VASP 6.6.1 (a patched build, r10), at 0 K and without spin, in a neutral periodic cell, Ba₆Na₂Ti₆Ta₂O₂₄. It has a cutoff of 600 eV, mostly the GW potentials, a correction for Pulay stress, and 8 k-points, moved a quarter of a step off Γ. Its cations' order is the one in that cell whose pair correlations are nearest to a random alloy's. The learned potential PET-MAD searched for distortions from 34 shaken starts, and PBEsol relaxed its lowest 3 minima and went on from the lowest. As the cell repeats, its added Na and Ta atoms form endless rows of sites under 4 Å apart. Each functional relaxed the atoms and the lattice itself, and went on downhill wherever a vibration at Γ was unstable, alone or with a strain, whose stiffness was taken from the learned potential. So only distortions with this cell's period were tried. Force constants are by central differences: along all 117 directions in PBEsol, and along the soft and polar ones (19 in r²SCAN+rVV10 and 19 in the LDA) in the others, with PBEsol's between the rest. Optical permittivities and Born charges are by perturbation theory, which VASP doesn't have for meta-GGAs. So each permittivity that is labelled r²SCAN+rVV10 has that functional's structure and forces, but PBEsol's optical part and Born charges on that structure. For fields of 1 MV/cm, the atoms are relaxed at fixed strain under the field's forces on their zero-field Born charges, with the symmetry that the field leaves. Gaps are on a finer mesh through Γ. A hybrid's is for the r²SCAN+rVV10 structure, as PBEsol's gap there plus the hybrid's change from it on a coarse mesh. The dielectric-dependent hybrid is PBE0 with its share of exact exchange set to 1 over PBEsol's mean optical permittivity there. In r²SCAN+rVV10 the force on an atom of Na has a numerical ripple as it crosses the real-space grid. That was measured by sliding the whole crystal rigidly, at one k-point, and taken off the force constants, though some of it remains in the structure and in the values in a field. ", "definitions": "Permittivities are relative and at fixed strain, for one domain with classical ions at 0 K, and have no part from moving walls, hopping defects or carriers. a, b and c are the conventional axes of the ideal perovskite structure, as this cell deforms them. Where it shears them, values along a, b and c are along the three perpendicular directions that lie nearest to them. A mean is a third of the trace. A numerical range is for every force constant being 0.1 eV/Å² stiffer or softer, and a permittivity is given as over a value where a direction that carries a dipole is too flat to resolve. The permittivity between two fields is the change in electric displacement over the change in field, each applied to the relaxed cell. An axis's soft mode is the lowest transverse vibration that gives at least a tenth of the ions' permittivity along it, or else the one that gives most. Where several give about a tenth, a slight change in the forces can change which that is. A negative frequency is an imaginary one. A polar distortion is one that allows a polarisation which the ions on their ideal sites wouldn't, and may be only a dopant's off-centring. Shifts are from the nearest ideal sites, less the anions' mean shift. Their polarisation has no part from the electrons, and includes that of the atoms that move around a dopant or vacancy, which isn't ferroelectricity. Space groups hold within 0.012 Å, and coordinations are Hoppe's effective ones. A cell's framework is the bonds of the cations on Ti's sites, up to 1.3 times each one's mean length. The cell counts as its phase while it keeps most of the ideal framework's bonds, gains few others, and keeps roughly its shape, so it may be tilted, distorted, or rebuilt around a dopant.", "known_errors": ["Against measurements, where the first method is judged by marks that were set beforehand. In these checks alone, a cell with any polar distortion counts as having a 1/ε of 0, since none of the measured crystals is ferroelectric.", "1/ε of titanates and KTaO₃ at room temperature, in r²SCAN+rVV10, PBEsol and the LDA: 5 values are off by a mean 46%, 61% and 32%, or with signs −43%, −61% and −12% (mark 20%). That misses. Scored again afterwards, with each polar cell's own permittivity: 5 values are off by a mean 36%, 42% and 32%, or with signs −33%, −41% and −12%.", "1/ε of rutile, titanates and BaZrO₃ under 50 K, in r²SCAN+rVV10, PBEsol and the LDA: 6 values are off by a mean 32%, 49% and 31%, or with signs −27%, −49% and −2.7% (mark 20%). That misses.", "1/ε between undoped oxides or their axes, in r²SCAN+rVV10, PBEsol and the LDA: 20 changes are off by 23%, 24% and 26% of their mean size (mark 50%); the sign is right in 20, 20 and 20 of 20 (mark 80%). That passes. Scored again afterwards, with each polar cell's own permittivity: 20 changes are off by 24%, 26% and 26% of their mean size; the sign is right in 20, 19 and 20 of 20.", "1/ε with doping or alloying, in rutile, perovskites and MgO, where Al in rutile has only a sign, in r²SCAN+rVV10, PBEsol and the LDA: 7 changes are off by 132%, 122% and 136% of their mean size (mark 50%); the sign is right in 8, 5 and 7 of 10 (mark 80%). That misses. Scored again afterwards, with each polar cell's own permittivity: 7 changes are off by 62%, 72% and 63% of their mean size; the sign is right in 8, 6 and 7 of 10.", "Whether a crystal, alloy or strained film is ferroelectric when cold, in r²SCAN+rVV10, PBEsol and the LDA: it's right in 17, 15 and 17 of 19 (mark 80%). That passes.", "SrTiO₃'s permittivity between ±1 MV/cm at room temperature, from a fit that is probably extrapolated, and which of two directions in rutile a field lowers more, in r²SCAN+rVV10, PBEsol and the LDA: 1 value is off by 39%, 54% and 17%, or with signs 39%, 54% and 17% (mark 30%); the sign is right in 1, 1 and 1 of 1 (mark 100%). That misses.", "Undoped oxides' soft modes at room temperature, in r²SCAN+rVV10, PBEsol and the LDA: 11 values are off by a mean 17%, 27% and 15%, or with signs −14%, −27% and −9% (mark 15%). That misses.", "Undoped oxides' lattice constants at room temperature, in r²SCAN+rVV10, PBEsol and the LDA: 12 values are off by a mean 0.2%, 0.3% and 1.2%, or with signs −0.2%, −0.3% and −1.2% (mark 0.5%). That passes.", "Undoped oxides' optical permittivity, which for the first method is PBEsol's on its structure, in r²SCAN+rVV10, PBEsol and the LDA: 7 values are off by a mean 15%, 16% and 15%, or with signs 15%, 16% and 15% (mark 10%). That misses.", "Undoped oxides' gaps, mostly optical ones, in HSE06, the dielectric-dependent hybrid, r²SCAN+rVV10, PBEsol and the LDA: 18 values are off by a mean 8%, 6%, 29%, 42% and 40%, or with signs −2.6%, 3.0%, −29%, −42% and −40% (mark 10%); 11 changes are off by 38%, 20%, 38%, 48% and 43% of their mean size (mark 50%); the sign is right in 10, 11, 10, 9 and 10 of 11 (mark 80%). That passes.", "A ferroelectric cell's permittivity is that of one frozen domain. So a dopant or strain that makes it more polar can lower it here, and yet raise it at room temperature, by bringing the Curie point nearer. No such permittivity has a check against measurements.", "A finer k-mesh moved a soft mode's force constant by up to 0.1 eV/Å² in rutile, anatase and SrTiO₃, which is about 3% of a permittivity of 100, and 30% of one of 1,000. Equivalent axes can differ by as much. Four cases were repeated whole on finer meshes, which moved their gaps by under 1%.", "In the first 63 repeats in Quantum ESPRESSO, with other potentials, PBEsol's 1/ε differed by a median 3%. Soft crystals differed more: KTaO₃'s permittivity was about 330 here and 2,500 there, and BaO's 109 and 75.", "A doped cell is one arrangement, and not an average over them. So the arrangement, and the cell's shape, can decide the sign of a change, and of a trend with the share.", "The learned potential slightly favours polar forms. Of the first 135 cells that were searched again from another seed, two ended lower, by 1 and 4 meV per formula unit. "], "doubts": ["Some of these results are doubtful; see the notes after them."], "static_permittivity_along_a_b_c": {"r²SCAN+rVV10": [41.0, 79.7, 79.7], "PBEsol": [42.8, 85.3, 85.3], "LDA": [45.0, 106, 106]}, "mean_static_permittivity": {"r²SCAN+rVV10": 66.8, "PBEsol": 71.1, "LDA": 85.4}, "principal_static_permittivities": {"r²SCAN+rVV10": [39.0, 65.0, 96.4], "PBEsol": [41.0, 69.2, 103], "LDA": [43.4, 80.0, 133]}, "optical_permittivity_along_a_b_c": {"PBEsol on the r²SCAN+rVV10 structure": [5.51, 5.79, 5.79], "PBEsol": [5.54, 5.81, 5.81], "LDA": [5.68, 5.97, 5.97]}, "along c (the most polarisable axis in PBEsol)": {"static_permittivity's_numerical_range": {"r²SCAN+rVV10": [76.1, 84.1], "PBEsol": [81.2, 90.3], "LDA": [99.0, 114]}, "permittivity_between_fields_of_±1_MV_per_cm": {"r²SCAN+rVV10": 203, "PBEsol": 204, "LDA": 185}, "polarisation_gained_in_each_field_uC_per_cm2": {"r²SCAN+rVV10": [30.2, 5.64], "PBEsol": [29.74, 6.29], "LDA": [25.41, 7.13]}, "energy_stored_in_each_field_J_per_cm3": {"r²SCAN+rVV10": [7.06, 2.71], "PBEsol": [6.91, 2.97], "LDA": [4.84, 3.3]}}, "soft_mode_along_a_b_c_per_cm": {"r²SCAN+rVV10": [90, 89, 89], "PBEsol": [87, 85, 85], "LDA": [83, 79, 79]}, "its_share_of_the_ions'_permittivity": {"r²SCAN+rVV10": [0.23, 0.15, 0.15], "PBEsol": [0.2, 0.13, 0.13], "LDA": [0.2, 0.2, 0.2]}, "the_cell's_lowest_and_highest_optical_vibration_per_cm": {"PBEsol": [84, 865]}, "gap_eV": {"r²SCAN+rVV10": 2.6, "PBEsol": 2.19, "LDA": 2.05, "HSE06": 3.69, "dielectric-dependent hybrid": 3.78}, "dielectric-dependent_hybrid's_share_of_exact_exchange": 0.176, "space_group": {"r²SCAN+rVV10": "Cm, with a polar distortion", "PBEsol": "Cm, with a polar distortion", "LDA": "Cm, with a polar distortion"}, "a_b_c_A": {"r²SCAN+rVV10": [4.018, 3.98, 3.98], "PBEsol": [4.011, 3.971, 3.971], "LDA": [3.972, 3.935, 3.935]}, "angles_deg": {"r²SCAN+rVV10": [89.8, 89.9, 90.1], "PBEsol": [89.8, 89.9, 90.1], "LDA": [89.8, 90.0, 90.0]}, "volume_per_formula_unit_A3": {"r²SCAN+rVV10": 63.65, "PBEsol": 63.25, "LDA": 61.49}, "mean_polar_shift_of_Ti_along_a_b_c_A": {"r²SCAN+rVV10": [-0.146, 0.083, -0.083], "PBEsol": [-0.145, 0.079, -0.079], "LDA": [-0.132, 0.06, -0.06]}, "polarisation_of_the_ions'_shifts_by_formal_charges_uC_per_cm2": {"r²SCAN+rVV10": 19.7, "PBEsol": 19.4, "LDA": 17.4}, "mean_angle_at_the_anions_that_join_octahedra_deg": {"r²SCAN+rVV10": 173.4, "PBEsol": 173.4, "LDA": 174.1}, "what_explains_them_in_r²SCAN+rVV10": {"by_element": {"Na": {"mean_bond_A": 2.767, "shortest_bond_A": 2.608, "coordination": 10.7, "largest_shift_A": 0.27, "mean_PBEsol_born_charge_along_a_b_c_e": [1.17, 1.19, 1.19]}, "Ba": {"mean_bond_A": 2.821, "shortest_bond_A": 2.73, "coordination": 11.8, "largest_shift_A": 0.13, "mean_PBEsol_born_charge_along_a_b_c_e": [2.82, 2.74, 2.74]}, "Ti": {"mean_bond_A": 1.941, "shortest_bond_A": 1.817, "coordination": 5.0, "largest_shift_A": 0.25, "mean_PBEsol_born_charge_along_a_b_c_e": [5.82, 6.47, 6.47]}, "Ta": {"mean_bond_A": 1.986, "shortest_bond_A": 1.957, "coordination": 6.0, "largest_shift_A": 0.07, "mean_PBEsol_born_charge_along_a_b_c_e": [7.71, 8.07, 8.07]}, "O": {"largest_shift_A": 0.05, "mean_PBEsol_born_charge_along_a_b_c_e": [-2.9, -3.07, -3.07]}}, "framework's_bonds": {"ideal": 48, "lost": 0, "new": 0}, "valence_edge": {"over_the_mean_potential_at_the_oxygen_cores_eV": 122.23, "elements'_shares": {"O": 0.99}}, "conduction_edge": {"over_the_mean_potential_at_the_oxygen_cores_eV": 124.83, "elements'_shares": {"Ti": 0.79, "Ta": 0.14, "O": 0.06}}}, "changes": {"from": "perovskite BaTiO₃, stress-free", "1000 over the mean static permittivity": {"r²SCAN+rVV10": -5.5, "PBEsol": -3.8, "LDA": 0.5, "methods_agree_on_the_sign": "no"}, "the permittivity between fields of ±1 MV/cm along the most polarisable axis": {"r²SCAN+rVV10": 149.6, "PBEsol": 137.6, "LDA": -74.0, "methods_agree_on_the_sign": "no"}, "the gap, in eV": {"r²SCAN+rVV10": -0.15, "PBEsol": -0.13, "LDA": -0.08, "HSE06": -0.18, "dielectric-dependent hybrid": -0.1, "methods_agree_on_the_sign": "yes"}}, "r²SCAN+rVV10_structure": {"cell_A": [[8.036, -0.005, 0.005], [-0.005, 7.96, 0.014], [0.005, 0.014, 7.96]], "fractional_positions": {"Na": "0.9736 0.9926 0.0074; 0.4736 0.9926 0.0074", "Ba": "0.9977 0.9952 0.4919; 0.9977 0.5081 0.0048; 0.9975 0.5076 0.4924; 0.4977 0.9952 0.4919; 0.4977 0.5081 0.0048; 0.4975 0.5076 0.4924", "Ti": "0.2363 0.2531 0.2446; 0.2409 0.7670 0.2330; 0.2363 0.7554 0.7469; 0.7363 0.2531 0.2446; 0.7409 0.7670 0.2330; 0.7363 0.7554 0.7469", "Ta": "0.2485 0.2448 0.7552; 0.7485 0.2448 0.7552", "O": "0.2561 0.2480 0.0008; 0.0103 0.2468 0.2499; 0.2562 0.9980 0.2509; 0.2536 0.2468 0.5038; 0.0030 0.2477 0.7523; 0.2561 0.9992 0.7520; 0.2562 0.7491 0.0020; 0.0086 0.7515 0.2485; 0.2537 0.4923 0.2496; 0.2537 0.7504 0.5077; 0.0103 0.7501 0.7532; 0.2536 0.4962 0.7532; 0.7561 0.2480 0.0008; 0.5103 0.2468 0.2499; 0.7562 0.9980 0.2509; 0.7536 0.2468 0.5038; 0.5030 0.2477 0.7523; 0.7561 0.9992 0.7520; 0.7562 0.7491 0.0020; 0.5086 0.7515 0.2485; 0.7537 0.4923 0.2496; 0.7537 0.7504 0.5077; 0.5103 0.7501 0.7532; 0.7536 0.4962 0.7532"}}, "notes_on_the_results": {"doubts": ["In r²SCAN+rVV10, PBEsol and the LDA a field of 1 MV/cm seems to switch the cell to another polarisation or form, which may even lie slightly lower, so the permittivity between the fields includes that jump, and may not be reversible.", "In r²SCAN+rVV10, PBEsol and the LDA the cell is polar, so its permittivity may be a frozen ferroelectric's, and far from that at room temperature."]}, "run_times": ["a search with the learned potential PET-MAD, 3 runs (20 to 40 atoms): 81 to 135 s each on 16 vCPUs (AMD EPYC, Intel Xeon).", "PBEsol relaxation in VASP, 4 runs (40 atoms): 372 to 875 s each on 32 vCPUs (AMD EPYC).", "PBEsol forces on displaced atoms in VASP, 4 runs (40 atoms): 1,271 to 2,241 s each on 32 vCPUs (AMD EPYC, Intel Xeon).", "r²SCAN+rVV10 relaxation in VASP, 2 runs (40 atoms): 837 to 1,708 s each on 32 vCPUs (AMD EPYC, Intel Xeon).", "PBEsol permittivity and Born charges by perturbation theory in VASP, 2 runs (40 atoms): 1,616 to 2,598 s each on 32 vCPUs (AMD EPYC).", "r²SCAN+rVV10 forces on displaced atoms in VASP, 4 runs (40 atoms): 804 to 1,563 s each on 32 vCPUs (AMD EPYC, Intel Xeon).", "r²SCAN+rVV10 forces on a crystal that slides across the grid in VASP, 3 runs (20 to 40 atoms): 260 to 1,773 s each on 16 vCPUs (AMD EPYC, Intel Xeon).", "r²SCAN+rVV10 relaxation under constant forces in VASP, 8 runs (40 atoms): 1,300 to 3,137 s each on 32 vCPUs (AMD EPYC, Intel Xeon).", "r²SCAN+rVV10 levels on a fine mesh in VASP (40 atoms): 777 s on 32 vCPUs (Intel Xeon).", "PBEsol relaxation under constant forces in VASP, 3 runs (40 atoms): 340 to 1,253 s each on 32 vCPUs (AMD EPYC).", "PBEsol levels on a fine mesh in VASP, 2 runs (40 atoms): 626 to 669 s each on 32 vCPUs (Intel Xeon).", "LDA relaxation in VASP (40 atoms): 670 s on 32 vCPUs (Intel Xeon).", "LDA forces on displaced atoms in VASP, 2 runs (40 atoms): 555 to 1,735 s each on 32 vCPUs (AMD EPYC).", "LDA permittivity and Born charges by perturbation theory in VASP (40 atoms): 3,324 s on 32 vCPUs (AMD EPYC).", "LDA relaxation under constant forces in VASP, 3 runs (40 atoms): 286 to 1,209 s each on 32 vCPUs (AMD EPYC).", "LDA levels on a fine mesh in VASP (40 atoms): 899 s on 32 vCPUs (AMD EPYC).", "HSE06 single point in VASP, 3 runs (20 to 40 atoms): 410 to 2,270 s each on 32 vCPUs (AMD EPYC).", "dielectric-dependent hybrid single point in VASP (40 atoms): 1,377 s on 32 vCPUs (AMD EPYC).", "PBEsol relaxation in VASP, 7 runs (20 atoms): 74 to 265 s each on 16 vCPUs (AMD EPYC, Intel Xeon).", "PBEsol forces on displaced atoms in VASP, 4 runs (20 atoms): 404 to 845 s each on 16 vCPUs (AMD EPYC, Intel Xeon).", "r²SCAN+rVV10 relaxation in VASP, 2 runs (20 atoms): 628 to 1,005 s each on 16 vCPUs (AMD EPYC).", "PBEsol permittivity and Born charges by perturbation theory in VASP, 2 runs (20 atoms): 524 to 1,120 s each on 16 vCPUs (AMD EPYC, Intel Xeon).", "r²SCAN+rVV10 forces on displaced atoms in VASP, 5 runs (20 atoms): 590 to 859 s each on 16 vCPUs (AMD EPYC).", "LDA relaxation in VASP, 2 runs (20 atoms): 160 to 174 s each on 16 vCPUs (AMD EPYC, Intel Xeon).", "LDA forces on displaced atoms in VASP, 2 runs (20 atoms): 421 to 547 s each on 16 vCPUs (AMD EPYC).", "PBEsol levels on a fine mesh in VASP, 2 runs (20 atoms): 158 to 291 s each on 16 vCPUs (AMD EPYC)."]}